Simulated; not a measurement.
{"material": "amorphous Ho₀.₉Ge₀.₁O₁.₅₅ on monolayer WSe₂", "family": "amorphous insulators on monolayer channels", "design": {"channel": "WSe2", "host": "Ho", "guest": "Ge", "share": 0.1, "nitrogen": 0}, "what": "one cell of amorphous Ho₀.₉Ge₀.₁O₁.₅₅", "formula": "Ho36Ge4O62", "method": "Quenched from the melt with the learned potential PET-MAD, which also gave the vibrations, and relaxed with its cell in r²SCAN (our DFT code). The gap with vibrations is from one snapshot, so its difference from the gap at rest is noisy. A gap is at Γ. It passes over one filled level for every 20 anions, and up to as many empty ones that are spread over fewer than ten atoms. The optical permittivity is from r²SCAN in VASP.", "check_against_measurements": {"summary": "This method failed its check, against 20 barriers for holes by photoemission on MoS₂ and WS₂ of one or more layers. A change of insulator was 1.31 eV off (root mean square), where 0.5 was allowed and predicting no change gives 1.28. The values were 1.0 eV off, and the worst, one each of TiO₂ and ZnO, 2.5 eV. Three changes of channel on silica were 0.95 eV off, against 0.57. Six conduction edges by internal photoemission were from 0.4 eV too low to 1.4 eV too high. These figures are from before hydrogen was tethered to the anions in the melt. The channel's gap, which the barrier for electrons subtracts, is unchecked, as are the density, the permittivity and the bonds.", "properties": {}}, "known_limit": "Where our DFT code holds a lanthanide's 4f shell in the core, it uses pslibrary's PAW files with an added f projector. That projector was set by agreement with VASP, so a repeat in VASP isn't wholly independent.", "caveats": ["The learned potential treated Ho as Y. DFT has Ho with its 4f shell in the core, so the edges leave out any 4f levels.", "By our own rule, a cell is partly crystallised if its cations' strongest Bragg peak is over half a perfect crystal's. Glassy ones have 0.15 to 0.4 of it, and some lie between.", "The hybrid's gaps of these glasses can miss those of real films by about 2 eV either way. Silica's is 9.9 eV against a measured 8.9 (Afanas'ev and Stesmans, 2000)."], "quench_ps": 13.8, "partly_crystallised": false, "density_g_cm3": 8.143, "optical_permittivity_zz": 3.769, "gap_ev": {"r2scan": 3.883, "hse06": 4.907, "dielectric_dependent_pbe0": 5.778, "dielectric_dependent_pbe0_with_vibrations": 5.593}, "cations": {"Ge": {"anions_around": 4.5, "median_bond_angstrom": 1.798}, "Ho": {"anions_around": 6.222, "median_bond_angstrom": 2.266}}, "largest_force_left_ev_angstrom": 0.019, "structure_from_learned_potential": {"lattice_angstrom": [[11.566, 0.0, 0.0], [0.0, 11.566, 0.0], [0.0, 0.0, 11.566]], "sites_fractional": [["Ho", 0.9586, 0.7257, 0.6049], ["O", 0.0639, 0.0803, 0.3983], ["Ho", 0.1008, 0.4302, 0.1395], ["O", 0.5271, 0.1454, 0.9459], ["Ho", 0.1453, 0.7156, 0.0808], ["O", 0.4746, 0.9343, 0.8927], ["O", 0.27, 0.8635, 0.4518], ["O", 0.0351, 0.0905, 0.1276], ["O", 0.4494, 0.0164, 0.4279], ["Ho", 0.0205, 0.5472, 0.8334], ["Ge", 0.1289, 0.2273, 0.405], ["Ho", 0.2645, 0.5917, 0.6646], ["O", 0.8594, 0.6371, 0.7684], ["O", 0.0334, 0.8227, 0.4643], ["Ho", 0.8556, 0.1467, 0.463], ["O", 0.6852, 0.2312, 0.5407], ["O", 0.2559, 0.1535, 0.3415], ["Ho", 0.3753, 0.159, 0.5049], ["Ho", 0.7898, 0.5109, 0.6427], ["O", 0.6463, 0.54, 0.2358], ["O", 0.5344, 0.2419, 0.1718], ["O", 0.834, 0.0498, 0.3026], ["Ho", 0.6416, 0.7194, 0.1245], ["Ho", 0.8932, 0.037, 0.7434], ["Ho", 0.0881, 0.2727, 0.7095], ["O", 0.7259, 0.1521, 0.778], ["Ho", 0.5372, 0.3848, 0.6002], ["Ho", 0.6023, 0.3699, 0.3123], ["O", 0.6843, 0.3606, 0.0028], ["O", 0.4587, 0.3721, 0.9762], ["O", 0.9721, 0.5282, 0.2443], ["O", 0.0465, 0.8255, 0.2148], ["O", 0.168, 0.448, 0.7533], ["O", 0.1767, 0.3601, 0.3159], ["Ho", 0.3416, 0.2534, 0.2003], ["Ge", 0.3905, 0.5931, 0.1819], ["O", 0.7691, 0.0236, 0.5899], ["Ge", 0.6426, 0.1285, 0.6477], ["Ho", 0.4133, 0.8814, 0.5865], ["Ho", 0.5798, 0.5058, 0.9026], ["Ho", 0.0292, 0.4744, 0.4117], ["O", 0.182, 0.5827, 0.4704], ["Ho", 0.6439, 0.654, 0.411], ["O", 0.7644, 0.8648, 0.0629], ["O", 0.5539, 0.8101, 0.467], ["Ho", 0.8128, 0.4714, 0.1541], ["Ho", 0.1196, 0.9739, 0.5495], ["Ho", 0.1694, 0.7423, 0.3576], ["Ho", 0.6781, 0.8496, 0.6303], ["O", 0.2776, 0.7738, 0.9646], ["O", 0.6481, 0.4394, 0.7468], ["O", 0.9911, 0.1293, 0.6107], ["O", 0.516, 0.8671, 0.1469], ["O", 0.0196, 0.9005, 0.6986], ["O", 0.2718, 0.8497, 0.2073], ["O", 0.3007, 0.7791, 0.7091], ["O", 0.9503, 0.5408, 0.5563], ["O", 0.7683, 0.6988, 0.5563], ["O", 0.4075, 0.441, 0.2275], ["O", 0.6599, 0.475, 0.4851], ["O", 0.4492, 0.3188, 0.4235], ["O", 0.49, 0.211, 0.6676], ["Ho", 0.6604, 0.9967, 0.9417], ["Ho", 0.1556, 0.8342, 0.8199], ["O", 0.2216, 0.3091, 0.0626], ["Ho", 0.3877, 0.0929, 0.7998], ["O", 0.9921, 0.1665, 0.853], ["O", 0.2236, 0.5923, 0.2159], ["Ho", 0.3284, 0.4785, 0.3999], ["Ho", 0.4411, 0.7456, 0.8464], ["O", 0.7404, 0.7559, 0.2863], ["O", 0.7733, 0.3131, 0.2644], ["O", 0.595, 0.6887, 0.94], ["O", 0.4253, 0.6519, 0.3291], ["O", 0.396, 0.5528, 0.8271], ["O", 0.7666, 0.8983, 0.8086], ["O", 0.5326, 0.7645, 0.6918], ["O", 0.2327, 0.9993, 0.8974], ["O", 0.7883, 0.6066, 0.0316], ["O", 0.9849, 0.2888, 0.4128], ["Ho", 0.2848, 0.4121, 0.9047], ["Ho", 0.83, 0.7494, 0.9182], ["O", 0.775, 0.1302, 0.0127], ["O", 0.2841, 0.0856, 0.1184], ["O", 0.9233, 0.3888, 0.7641], ["O", 0.0208, 0.7505, 0.94], ["Ho", 0.1546, 0.0051, 0.2401], ["O", 0.1946, 0.2644, 0.5389], ["Ho", 0.3618, 0.928, 0.0466], ["Ho", 0.8302, 0.278, 0.8928], ["Ho", 0.8672, 0.1779, 0.164], ["Ge", 0.561, 0.2687, 0.0251], ["O", 0.2919, 0.0341, 0.6372], ["O", 0.9378, 0.3441, 0.0615], ["O", 0.553, 0.0042, 0.6692], ["O", 0.2461, 0.2347, 0.8287], ["Ho", 0.4399, 0.8653, 0.3209], ["O", 0.0988, 0.672, 0.7211], ["O", 0.3993, 0.5055, 0.5681], ["Ho", 0.1458, 0.1458, 0.979], ["Ho", 0.8625, 0.8783, 0.2312], ["O", 0.1398, 0.5326, 0.988]]}, "structure_after_r2scan": {"lattice_angstrom": [[11.282, -0.316, -0.439], [-0.316, 11.404, -0.264], [-0.439, -0.264, 11.476]], "sites_fractional": [["Ho", 0.9345, 0.7167, 0.6026], ["O", 0.0577, 0.0621, 0.3928], ["Ho", 0.1164, 0.4275, 0.1441], ["O", 0.5289, 0.1247, 0.9754], ["Ho", 0.1722, 0.717, 0.0784], ["O", 0.4827, 0.9312, 0.8614], ["O", 0.2503, 0.8717, 0.4259], ["O", 0.0573, 0.0798, 0.1296], ["O", 0.4567, 0.0789, 0.3459], ["Ho", 0.0259, 0.5498, 0.8414], ["Ge", 0.1133, 0.2194, 0.4027], ["Ho", 0.2363, 0.5834, 0.6518], ["O", 0.8515, 0.621, 0.7693], ["O", 0.0034, 0.8065, 0.4491], ["Ho", 0.8514, 0.1154, 0.4658], ["O", 0.6945, 0.2345, 0.524], ["O", 0.2492, 0.1612, 0.3529], ["Ho", 0.3907, 0.1469, 0.5026], ["Ho", 0.7907, 0.4646, 0.6618], ["O", 0.4507, 0.5809, 0.0542], ["O", 0.5632, 0.259, 0.1936], ["O", 0.8249, 0.0245, 0.2973], ["Ho", 0.6332, 0.7272, 0.1208], ["Ho", 0.8965, 0.0341, 0.7506], ["Ho", 0.0927, 0.271, 0.7181], ["O", 0.7297, 0.167, 0.7776], ["Ho", 0.4971, 0.4304, 0.6389], ["Ho", 0.6183, 0.3491, 0.3811], ["O", 0.7024, 0.3549, 0.0195], ["O", 0.4752, 0.3543, 0.9682], ["O", 0.9998, 0.5511, 0.2411], ["O", 0.0648, 0.8156, 0.2112], ["O", 0.1684, 0.4501, 0.7649], ["O", 0.1414, 0.3505, 0.3147], ["Ho", 0.3714, 0.2293, 0.2234], ["Ge", 0.4106, 0.5748, 0.1971], ["O", 0.7555, 0.0316, 0.6006], ["Ge", 0.6405, 0.1476, 0.6438], ["Ho", 0.3909, 0.8649, 0.5754], ["Ho", 0.5961, 0.5081, 0.9255], ["Ho", 0.9782, 0.4519, 0.3999], ["O", 0.1501, 0.5638, 0.4685], ["Ho", 0.6313, 0.6722, 0.4326], ["O", 0.7867, 0.8487, 0.0835], ["O", 0.5367, 0.835, 0.458], ["Ho", 0.8276, 0.4742, 0.1545], ["Ho", 0.1085, 0.9664, 0.5463], ["Ho", 0.1365, 0.7168, 0.3592], ["Ho", 0.659, 0.8697, 0.6572], ["O", 0.2892, 0.7727, 0.948], ["O", 0.6464, 0.4394, 0.7673], ["O", 0.993, 0.1173, 0.6108], ["O", 0.5502, 0.8995, 0.1201], ["O", 0.0118, 0.8958, 0.6947], ["O", 0.3026, 0.8544, 0.1803], ["O", 0.2837, 0.7742, 0.6955], ["O", 0.9093, 0.5344, 0.542], ["O", 0.7561, 0.7556, 0.5593], ["O", 0.4399, 0.4474, 0.2725], ["O", 0.6341, 0.4914, 0.518], ["O", 0.4344, 0.3234, 0.455], ["O", 0.5015, 0.231, 0.6708], ["Ho", 0.6647, 0.9753, 0.9765], ["Ho", 0.1528, 0.8305, 0.8162], ["O", 0.2483, 0.313, 0.0803], ["Ho", 0.3956, 0.0986, 0.7929], ["O", 0.0017, 0.1667, 0.8639], ["O", 0.2582, 0.5886, 0.2313], ["Ho", 0.3003, 0.4528, 0.4049], ["Ho", 0.4437, 0.734, 0.832], ["O", 0.7444, 0.7135, 0.2876], ["O", 0.7815, 0.4182, 0.3176], ["O", 0.6147, 0.7145, 0.9221], ["O", 0.5017, 0.6904, 0.2662], ["O", 0.4143, 0.5305, 0.7987], ["O", 0.7717, 0.9018, 0.8281], ["O", 0.5139, 0.7519, 0.6691], ["O", 0.2447, 0.0051, 0.8874], ["O", 0.7587, 0.5952, 0.0368], ["O", 0.9532, 0.2551, 0.38], ["Ho", 0.3019, 0.4209, 0.9167], ["Ho", 0.8239, 0.7417, 0.9216], ["O", 0.7904, 0.1222, 0.0249], ["O", 0.2991, 0.0812, 0.1217], ["O", 0.9272, 0.3779, 0.7758], ["O", 0.0288, 0.7394, 0.9416], ["Ho", 0.1812, 0.9889, 0.247], ["O", 0.1694, 0.2889, 0.5392], ["Ho", 0.3779, 0.9411, 0.024], ["Ho", 0.8419, 0.2683, 0.9131], ["Ho", 0.903, 0.1523, 0.18], ["Ge", 0.5731, 0.2632, 0.0413], ["O", 0.2872, 0.034, 0.6246], ["O", 0.9444, 0.3369, 0.0889], ["O", 0.528, 0.0226, 0.6289], ["O", 0.2552, 0.2393, 0.8328], ["Ho", 0.4703, 0.8979, 0.2929], ["O", 0.0844, 0.6649, 0.7182], ["O", 0.3833, 0.5492, 0.5473], ["Ho", 0.1661, 0.1467, 0.9854], ["Ho", 0.8808, 0.8477, 0.2618], ["O", 0.1549, 0.5319, 0.997]]}, "run_times": ["r²SCAN and HSE06 on the channel in our DFT code, 2 runs (3 to 12 atoms): 24 to 45 s each on 16 vCPUs (AMD EPYC, Intel Xeon).", "melt, quench and vibrations of the glass with PET-MAD, 6 runs (102 atoms): 1,863 to 2,447 s each on 4 vCPUs (AMD EPYC).", "r²SCAN relaxation of the glass in our DFT code, 6 runs (102 atoms): 233 to 535 s each on 16 vCPUs (AMD EPYC, Intel Xeon).", "levels of the glass in our DFT code, once with HSE06 and twice with dielectric-dependent PBE0, 6 runs (102 atoms): 219 to 376 s each on 16 vCPUs (AMD EPYC).", "melt and quench of the film with PET-MAD, 16 runs (132 atoms): 800 to 4,768 s each on 4 vCPUs (AMD EPYC, Intel Xeon).", "relaxation of the sheet on the film with PET-MAD and D3, 16 runs (168 atoms): 391 to 791 s each on 4 vCPUs (AMD EPYC).", "r²SCAN+rVV10 relaxation of the stack in our DFT code, 16 runs (168 atoms): 92 to 549 s each on 16 vCPUs (AMD EPYC, Intel Xeon)."]}